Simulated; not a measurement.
{"formula": "MgCr4S8", "space_group": "R3m", "property": "magnetic ground state among collinear orders", "method": {"name": "r²SCAN", "program": "dft", "known_error": "On metals of V to Ni other than oxides and halides in our tests, it told rightly whether a magnet has a net moment or is an antiferromagnet in 82 of 96, made strong magnets' net moments 14% too large on average, and gave moments to 13 of 22 that have no magnetic order. Its competing phases and elements may have used any of our builds. Put on one zero, their energies agreed within 0.13 meV per atom in nine of ten, but about one magnetic run in fifty ended in another state."}, "notes": ["The moments are spins alone, and a site's is that within a sphere whose radius is about 0.4 of its atom's shortest bond.", "A label such as Cr1 counts that element's sites, in the structure's order.", "The polarisation is averaged over about 0.1 eV.", "In our tests r²SCAN made most magnetic metals' net moments too large, a few by over half. A weak moment can be several times too large, and even a large one may not be real.", "Without a U, r²SCAN can turn an insulating sulfide or selenide with moments into a metal, as r²SCAN did GaV₄S₈ in our tests, though most such metals had no gap in HSE06 either."], "caution": "Some of these results are doubtful; see the notes after them.", "values": {"magnetic_order": "ferromagnetic", "kind_of_order_is_decided_in_this_method": true, "net_moment_μB_per_formula_unit": 10.0, "magnetisation_T": 0.49, "site_moments_μB": {"Cr1": 2.71, "Cr2": 2.61, "S1": -0.34, "S2": -0.27, "S3": -0.13, "S4": -0.14}, "spin_polarisation_at_fermi_level_percent": 98, "whole_band_gap_of_the_insulating_spin_eV": 1.3, "list_of_orders": [{"order": "parallel spins", "energy_meV_per_magnetic_atom": 0}, {"order": "spins opposed in none of the Cr2–Cr2 pairs at 3.35 Å, all of the Cr1–Cr2 pairs at 3.48 Å and none at 3.50 Å", "energy_meV_per_magnetic_atom": 27}, {"order": "spins opposed in none of the Cr2–Cr2 pairs at 3.35 Å, none of the Cr1–Cr2 pairs at 3.48 Å and all at 3.50 Å", "energy_meV_per_magnetic_atom": 33}]}, "structure": {"cell": {"a": 6.935, "c": 17.143}, "sites": [["Mg", "3a", 0, 0, 0], ["Cr", "3a", 0, 0, 0.4985], ["Cr", "9b", 0.1726, 0.8274, 0.3341], ["S", "3a", 0, 0, 0.2654], ["S", "3a", 0, 0, 0.7484], ["S", "9b", 0.1573, 0.8427, 0.585], ["S", "9b", 0.175, 0.825, 0.0809]], "relaxed_in": "r²SCAN", "starting_structure": "a calculated one from the Materials Project"}, "ground_state": {"method": "r²SCAN", "program": "dft", "energy_above_hull_meV_per_atom": 94}, "notes_on_the_results": {"notes": ["By their coarse meshes of k-points, the list's energies can be several meV off.", "Another structure of this formula, one from the Materials Project in space group F-43m, lies 13 meV per atom below the crystal.", "This is the lowest state found from ten collinear starts. The list's distances and energies, per Cr, are from rougher runs with fewer k-points, on the structure relaxed from parallel spins. With the two compared states relaxed and with the full k-points, the best other state lies 23 meV per Cr higher. The list leaves out further states, from +51 up.", "It is a half-metal, with its gap in the minority spin."]}}